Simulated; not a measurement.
{"formula": "C9H14N2O6", "space_group": "P2_1", "property": "relaxed structure and formation energy", "method": {"name": "r²SCAN+rVV10", "program": "dft", "known_error": "On molecular and organic crystals with hydrogen in our tests, none with a Hubbard U, it put 14 formation energies 0.1 eV per atom below their measured enthalpies, and made volumes 5% too small, on average. Its competing phases and elements may have used any of our builds. Put on one zero, their energies agreed within 0.13 meV per atom in nine of ten, but about one magnetic run in fifty ended in another state."}, "notes": ["The hull is built from a list of measured and predicted phases of these elements, in the same method. Most of those were relaxed by a learned potential and then loosely by DFT, which in a few left the potential's cell as it was.", "The formation energy leaves out zero-point energy, which matters with so much hydrogen, and in our tests those of compounds rich in N–H bonds lay 0.06 to 0.19 eV per atom below their measured enthalpies.", "The cohesive energy is relative to free atoms, and not to free molecules.", "An organic compound can lie far above the hull and still keep, since its bonds change only over high barriers.", "The groups are judged by their atoms' distances, and leave out bonds to metals.", "A label such as C1 counts that element's sites, in the structure's order.", "The formation energy is relative to graphite, H₂ molecules, O₂ molecules and N₂ molecules.", "Our list of phases has no other structure of this formula, so none was compared.", "In a crystal of molecules, the gap in r²SCAN+rVV10 was typically 35 to 45% narrower than by G₀W₀ in our tests."], "values": {"formation_energy_eV_per_atom": -0.501, "energy_above_hull_meV_per_atom": 175, "cohesive_energy_eV_per_atom": 4.65, "band_gap_eV": 4.72, "gap_is_direct": false, "least_direct_gap_eV": 4.77, "density_g_per_cm3": 1.57, "volume_Å3_per_atom": 8.4, "magnetic_order": "none", "covalent_groups_of_non_metals_per_formula_unit": {"C4H5O6": 1, "C5H9N2": 1}, "dimensions_of_bonding": 0, "is_polar": true, "nearest_neighbours_Å": {"H–O": 0.98, "H–N": 1.02, "C–H": 1.08, "C–O": 1.22, "C–N": 1.34}, "neighbours": {"C1 and C9": "2 O at 1.22 to 1.32 Å (125 to 126° apart) and 1 C at 1.52 to 1.53 Å", "C2 and C3": "1 H at 1.08 Å, 1 C at 1.36 Å and 1 N at 1.37 to 1.38 Å (C–C–N 106 to 107°)", "C4 and C7": "1 H at 1.09 Å, 1 O at 1.41 to 1.42 Å and 2 C at 1.52 to 1.54 Å", "C5": "2 N at 1.34 Å and 1 C at 1.47 Å", "C6": "3 H at 1.09 Å and 1 N at 1.45 Å", "C8": "3 H (2 at 1.09 and 1 at 1.10 Å) and 1 C at 1.47 Å", "H1, H2, H5, H7, H8, H10, H11, H12, H13 and H14": "1 C at 1.08 to 1.10 Å", "H3": "1 N at 1.02 Å, facing 1 O at 1.98 Å (N–H···O 153°)", "H4": "1 O at 0.98 Å, facing 1 O at 1.75 Å (O–H···O 168°)", "H6": "1 O at 0.98 Å, facing 1 O at 1.78 Å (O–H···O 162°)", "H9": "1 O at 1.04 Å, facing 1 O at 1.48 Å (O–H···O 178°)", "O1, O2 and O5": "1 C at 1.22 to 1.27 Å", "O3, O4 and O6": "1 H at 0.98 to 1.04 Å and 1 C at 1.32 to 1.42 Å", "N1": "1 H at 1.02 Å and 2 C at 1.34 and 1.37 Å (C–N–C 110°)", "N2": "3 C (1 at 1.34, 1 at 1.38 and 1 at 1.45 Å)"}, "lowest_mixture_of_other_formulas": [{"formula": "(NH4)2CO3·H2O", "space_group": "Pnma", "share_of_atoms": 0.548, "formation_energy_eV_per_atom": -0.855, "structure_is_from": "OQMD"}, {"formula": "C", "share_of_atoms": 0.258}, {"formula": "H2O", "space_group": "R-3", "share_of_atoms": 0.194, "formation_energy_eV_per_atom": -1.067, "structure_is_from": "the Materials Project"}], "energy_above_that_mixture_meV_per_atom": 175}, "structure": {"cell": {"a": 7.57, "b": 6.807, "c": 10.41, "beta": 103.92}, "sites": [["C", "2a", 0.013, 0, 0.0386], ["C", "2a", 0.0112, 0.9502, 0.5845], ["C", "2a", 0.0227, 0.4807, 0.5482], ["C", "2a", 0.218, 0.0397, 0.0833], ["C", "2a", 0.2766, 0.9587, 0.5295], ["C", "2a", 0.2947, 0.8912, 0.7654], ["C", "2a", 0.3183, 0.8427, 0.115], ["C", "2a", 0.4743, 0.9543, 0.5409], ["C", "2a", 0.4781, 0.3813, 0.8465], ["H", "2a", 0.0779, 0.4344, 0.3497], ["H", "2a", 0.1482, 0.4891, 0.6233], ["H", "2a", 0.1636, 1.0088, 0.3281], ["H", "2a", 0.177, 0.6462, 0.1784], ["H", "2a", 0.1961, 0.8917, 0.8259], ["H", "2a", 0.2032, 0.2832, 0.1701], ["H", "2a", 0.2613, 0.1097, 0.0013], ["H", "2a", 0.2891, 0.7539, 0.0248], ["H", "2a", 0.2747, 0.4639, 0.9172], ["H", "2a", 0.3996, 0.0008, 0.8004], ["H", "2a", 0.3584, 0.7471, 0.7688], ["H", "2a", 0.4664, 0.3242, 0.4035], ["H", "2a", 0.4615, 0.5824, 0.4031], ["H", "2a", 0.5023, 0.95, 0.443], ["O", "2a", 0.048, 0.4612, 0.0829], ["O", "2a", 0.0773, 0.5056, 0.875], ["O", "2a", 0.2643, 0.1579, 0.1984], ["O", "2a", 0.267, 0.7448, 0.2194], ["O", "2a", 0.3863, 0.3591, 0.7341], ["O", "2a", 0.415, 0.4409, 0.9471], ["N", "2a", 0.1433, 0.986, 0.4208], ["N", "2a", 0.1973, 0.9361, 0.6306]], "relaxed_in": "r²SCAN+rVV10", "before_relaxation": {"source": "a measured one from the Crystallography Open Database", "space_group": "P2_1", "cell": {"a": 7.653, "b": 6.969, "c": 10.56, "beta": 104.62}, "sites": [["C", "2a", 0.0092, 0, 0.0383], ["C", "2a", 0.014, 0.9367, 0.5812], ["C", "2a", 0.0198, 0.4593, 0.5481], ["C", "2a", 0.2114, 0.0399, 0.0838], ["C", "2a", 0.277, 0.9487, 0.5307], ["C", "2a", 0.295, 0.8982, 0.7662], ["C", "2a", 0.3142, 0.8501, 0.114], ["C", "2a", 0.4735, 0.9502, 0.5425], ["C", "2a", 0.4831, 0.3878, 0.8453], ["H", "2a", 0.0731, 0.4275, 0.369], ["H", "2a", 0.1352, 0.4676, 0.6081], ["H", "2a", 0.1611, 0.9851, 0.3431], ["H", "2a", 0.1872, 0.6671, 0.1856], ["H", "2a", 0.2102, 0.8493, 0.8142], ["H", "2a", 0.2145, 0.2658, 0.1831], ["H", "2a", 0.2512, 0.1074, 0.0123], ["H", "2a", 0.2856, 0.768, 0.0338], ["H", "2a", 0.3092, 0.4571, 0.9212], ["H", "2a", 0.3465, 0.0198, 0.8049], ["H", "2a", 0.3921, 0.8046, 0.7712], ["H", "2a", 0.4697, 0.3432, 0.402], ["H", "2a", 0.4752, 0.5716, 0.4182], ["H", "2a", 0.4956, 0.9369, 0.4555], ["O", "2a", 0.0514, 0.4617, 0.082], ["O", "2a", 0.0816, 0.5056, 0.8769], ["O", "2a", 0.2577, 0.1553, 0.2], ["O", "2a", 0.2649, 0.7508, 0.2171], ["O", "2a", 0.391, 0.3642, 0.7346], ["O", "2a", 0.4221, 0.4463, 0.945], ["N", "2a", 0.1453, 0.9685, 0.4221], ["N", "2a", 0.1997, 0.9291, 0.6293]]}}, "measured": ["Measured at 120 K: a = 7.653 Å, b = 6.969 Å, c = 10.560 Å and β = 104.62° (Crystal Structure Report Archive 516, 2008; COD 1519996). The relaxed volume is 4.5% smaller. In the measured cell, the relaxed fractional coordinates put every atom but H within 0.14 Å of its measured place, and every H within 0.49 Å. A measured place of H is often rough, above all where it was found with X-rays, which hardly see H and put it too near the atom that it is bonded to."], "notes_on_the_results": {"notes": ["DFT reaches this structure both by itself and after a learned potential has taken the relaxation's first steps. No distortion of lower symmetry was looked for, except any that an order of spins or orbitals brings, so the crystal may be unstable against one.", "The strongest bonds, judged by their lengths, form separate C₅H₉N₂ and C₄H₅O₆ groups, and the shortest contact between those is H–O at 1.48 Å. That joins two of one kind of part, and not parts of different kinds. Between atoms other than H it is O–O at 2.52 Å.", "No moments survive from a start with parallel spins.", "The band gap is indirect, from the zone-boundary point k = (0.5, 0, 0) to a point near k = (0, 0.42, 0.5). The least direct gap lies at the zone-boundary point k = (0.5, 0, 0). Here k is in the reciprocal axes of the conventional cell."]}, "run_times": {"relaxation_and_ground_state": ["The learned potential PET-MAD, first guess at the structure, which DFT may not use (62 atoms): 35 s on 4 vCPUs (Intel Xeon).", "r²SCAN+rVV10 single point, 2 runs (62 atoms, 18 k-points, spin-polarised): 16 to 18 s each on 16 vCPUs (AMD EPYC).", "r²SCAN+rVV10 relaxation, 3 runs (62 atoms): from 16 s (12 k-points, 11 steps) to 34 s (18 k-points, 15 steps) on 16 vCPUs (AMD EPYC), summing to 72 s.", "r²SCAN+rVV10 single point with band energies, 3 runs (62 atoms, 18 k-points): from 11 s (bands at 9 k-points) to 30 s (bands at 56 k-points) on 16 vCPUs (AMD EPYC), summing to 63 s.", "Together these used 47 vCPU-minutes."]}}